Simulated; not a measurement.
{"formula": "C7H7ClN4", "space_group": "P2_1/c", "property": "spin–orbit splittings at the band edges", "method": {"name": "r²SCAN with spin–orbit coupling", "program": "dft", "known_error": "In our tests on 11 semiconductors with no atom heavier than tellurium, r²SCAN's split-off energies were typically 5% under the measured ones (in Carrier and Wei, arXiv:cond-mat/0403409), while its gaps are usually too narrow, and its spin splittings have had only one test against measurement (Sakano et al., arXiv:1205.3005)."}, "notes": ["The bands, and so the gap, were made self-consistent with spin–orbit coupling, with no atom moved.", "The crystal has an inversion, which with time reversal keeps every level twofold, so no band's spins are split.", "Coordinates of k are in the reciprocal axes of the conventional cell.", "The remaining notes are on the crystal's structure and ground state.", "In a crystal of molecules, the gap in r²SCAN+rVV10 was typically 35 to 45% narrower than by G₀W₀ in our tests."], "structure": {"cell": {"a": 7.69, "b": 15.72, "c": 6.699, "beta": 91.4}, "sites": [["C", "4e", 0.006, 0.1531, 0.1519], ["C", "4e", 0.181, 0.6639, 0.3438], ["C", "4e", 0.1965, 0.5095, 0.2579], ["C", "4e", 0.2985, 0.1324, 0.6546], ["C", "4e", 0.4028, 0.19, 0.7773], ["C", "4e", 0.4475, 0.5772, 0.2948], ["C", "4e", 0.4833, 0.0038, 0.7394], ["H", "4e", 0.0594, 0.0066, 0.7471], ["H", "4e", 0.159, 0.1472, 0.665], ["H", "4e", 0.2136, 0.7091, 0.2269], ["H", "4e", 0.2268, 0.6885, 0.4883], ["H", "4e", 0.336, 0.1398, 0.4993], ["H", "4e", 0.3945, 0.5367, 0.7833], ["H", "4e", 0.4677, 0.1298, 0.1711], ["N", "4e", 0.1546, 0.1444, 0.1477], ["N", "4e", 0.2694, 0.5836, 0.306], ["N", "4e", 0.325, 0.0446, 0.7184], ["N", "4e", 0.4875, 0.2352, 0.8738], ["Cl", "4e", 0.1409, 0.6205, 0.8394]], "relaxed_in": "r²SCAN+rVV10", "starting_structure": "a measured one from the Crystallography Open Database"}, "values": {"r²SCAN_gap_without_the_coupling_eV": 4.22, "r²SCAN_gap_with_the_coupling_eV": 4.21, "valence_top_at": "zone-boundary point k = (0.5, 0, 0)", "conduction_bottom_at": "Γ", "valence_spin_splitting_meV": 0, "valence_spin_splitting_coefficient_α_eV_Å": 0, "conduction_spin_splitting_meV": 0, "conduction_spin_splitting_coefficient_α_eV_Å": 0}, "ground_state": {"method": "r²SCAN+rVV10", "program": "dft", "energy_above_hull_meV_per_atom": 325, "magnetic_order": "none"}, "notes_on_the_results": {"notes": ["Without the coupling, neither edge is a threefold level that lies clear of the other bands, so no split-off energy is given.", "The remaining notes are on the crystal's structure and ground state.", "Its volume ends 5% smaller than in the measured structure from which it began. The calculation leaves out thermal and zero-point expansion."]}, "run_times": {"this_property": ["r²SCAN single point, 2 runs (76 atoms): 18 s (48 k-points) and 22 s (12 k-points) on 16 vCPUs.", "r²SCAN single point with band energies, 2 runs (76 atoms, 12 k-points): 15 s (bands at 10 k-points) and 63 s (bands at 28 k-points) on 16 vCPUs.", "r²SCAN+SOC single point with band energies (76 atoms, 12 k-points, with a search for the band edges over many further k-points): 41 s on 16 vCPUs (Intel Xeon).", "Together these used 42 vCPU-minutes."]}}